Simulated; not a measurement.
{"formula": "Sr2GaNbO6", "space_group": "I4/m", "property": "point defect", "of": {"defect": "Sr vacancy"}, "method": {"name": "r²SCAN supercell at one k-point, searched from several starting structures in PBEsol, corrected for its size, and set against HSE06's band edges", "program": "VASP 6.6.1, with our DFT code for the band edges and the permittivity, and pydefect 0.10.1 for the correction", "known_error": "This sort of defect wasn't checked systematically, but donors' levels deeper than 0.1 eV were 0.4 eV from measured ones on average, and anion vacancies' 0.6 eV, and localised holes were up to 0.8 eV too deep; formation energies were 0.5 eV off for Schottky and Frenkel pairs, nearly all in halides, and a like calculation of neutral oxygen vacancies was 0.8 eV off."}, "notes": ["Charges from +2 to −2 were calculated, in a supercell of 60 atoms whose images lie 9.6 Å apart. There, at one mean-value k-point, away from Γ, VASP relaxed 38 defect structures with PBEsol, and then, with r²SCAN, the best at each charge that the defect held. A relaxation stops, often at its first step in the second functional, once it is predicted to gain under 4 meV more in the first or 8 meV in the second, and that gain is counted. One that runs out of steps may have up to 50 meV left. The size correction (after Kumagai and Oba) uses a static permittivity of 28 to 31 by axis.", "Only the nearest neighbours are listed, so longer bonds may be left out. In such a compound of Nb, HSE06's gap may be too wide as well as too narrow, and the levels' depths err with it. The edges' error also passes into the formation energies of charged states, and of those with a shallow or localised carrier.", "The remaining notes are on the crystal's structure and ground state.", "In a wide-gap oxide of Ti, V, Nb, Ta, Mo or W, the gap in r²SCAN is typically 0 to 15% below the measured edge of absorption, by our tests."], "caution": "Some of these results are doubtful; see the notes after them.", "structure": {"cell": {"a": 5.562, "c": 7.929}, "sites": [["Sr", "4d", 0, 0.5, 0.25], ["Ga", "2a", 0, 0, 0], ["Nb", "2b", 0, 0, 0.5], ["O", "4e", 0, 0, 0.2501], ["O", "8h", 0.2218, 0.2779, 0]], "relaxed_in": "r²SCAN", "starting_structure": "a calculated one from the Materials Cloud three-dimensional crystals database, as copied in the data set Massive Atomic Diversity"}, "values": {"host_band_gap_eV": 4.96, "stable_charges": [2, -1, -2], "further_charges_may_be_stable": true, "transition_levels": [{"charges": "+2/-1", "above_valence_band_eV": 0.58, "below_conduction_band_eV": 4.38}, {"charges": "-1/-2", "above_valence_band_eV": 0.82, "below_conduction_band_eV": 4.14, "kind": "hole localised at the defect"}], "formation_energy_with_fermi_level_at_valence_band_top_eV": {"+2": 2.88, "0": 4.11, "-1": 4.62, "-2": 5.44}, "formation_energy_with_fermi_level_in_mid_gap_eV": 0.48, "growth_for_these_energies": {"favours_the_defect": "most", "chemical_potentials_from_elements_at_0_K_eV": {"Sr": -5.83}, "in_equilibrium_with": ["O₂ gas at 1000 K and 1 bar", "solid Ga₂O₃ from the Materials Project", "solid Sr₂Nb₂O₇ from the Materials Project"]}, "opposite_growth": {"chemical_potentials_from_elements_at_0_K_eV": {"Sr": -2.15}, "in_equilibrium_with": ["solid SrGa₄ from the Materials Project", "solid Sr₄Nb₂O₉ from the Materials Project", "solid Sr₄GaNbO₈ (structure by analogy)"], "adds_to_formation_energy_eV": 3.68}, "unpaired_electrons": {"+2": 0, "-1": 1, "-2": 0}, "capture_of_a_carrier": {"charge_before": -1, "captures": "electron", "zero_phonon_line_eV": 4.14, "relaxation_energy_eV": 1.18, "mean_phonon_energy_meV": 53, "huang_rhys_factor": 22.0, "classical_barrier_to_nonradiative_capture_eV": 1.86, "emission_peak_if_radiative_eV": 2.96, "emission_width_at_300_K_eV": 0.67}}, "ground_state": {"method": "r²SCAN", "program": "our DFT code", "energy_above_hull_meV_per_atom": 0, "magnetic_order": "none"}, "notes_on_the_results": {"notes": ["Aligned by the mean electrostatic potential, HSE06's valence-band top lies 0.75 eV below r²SCAN's, and its conduction-band bottom 0.35 eV above r²SCAN's, whose gap is 3.86 eV with the supercell's settings. Unless it is said below, a deep level stays put while those edges move, so its depth changes by that edge's shift.", "The level (+2/−1) is where those two charges cross, but the charge +1 may be stable between them, since its electron might trap itself in so polar a crystal, and no distortion that would trap it was calculated. Whatever that state's energy, the charges +2 and 0 cross 0.61 eV above the valence-band top and 4.35 eV below the conduction-band bottom. At the level (−1/−2) the hole is localised on a single O (one with 1 Ga, 1 Nb and 3 Sr neighbours). Its energy is taken from the orbital that it empties, in the distorted cell with that orbital filled, since r²SCAN would spread it out, and moves with the valence-band top from r²SCAN to HSE06.", "At a charge of −2, its 12 nearest O (at first 2.64 to 2.95 Å away) move about 0.1 Å outwards. At a charge of +2, one O atom nearby moves 2.2 Å towards the site, and then has 2 O at 1.48 Å. At a charge of −1 the defect has the localised hole. 72% of its orbital is on one O, with 6% on another O nearby. The first O's bond to Nb, of 1.95 Å, lengthens by 0.22 Å, its bond to Ga, of 1.96 Å, lengthens by 0.02 Å, and its 3 bonds to Sr, of 2.61 to 3.01 Å, lengthen by between 0.02 and 0.20 Å.", "At a charge of 0 it or the atoms near it can rearrange, but the best such structure that was found misses being stable by 0.07 eV where it comes nearest: one O atom nearby moves 1.5 Å, and then has 1 O at 1.50 Å.", "At a charge of −1 the defect can capture an electron from the conduction-band bottom, which frees 4.14 eV. The atoms then move, by 2.5 amu^½ Å in mass-weighted distance, and give 1.18 eV to phonons, so the emission peaks at 2.96 eV. Of that relaxation, 0.35 eV is the correction for the cell's size, mostly for the ions' polarisation beyond it. The motion and its forces are only those within the cell. By the forces that set off that motion, the phonons' mean energy is 53 meV, and so the Huang–Rhys factor is 22. That makes the band 0.59 eV wide at half its height in the cold, and 0.67 eV at 300 K. The two states' parabolas cross 1.9 eV up, which is the classical barrier to capture without light. Any error in HSE06's gap passes into these energies. Stiff modes rule the phonons' mean energy, so the Huang–Rhys factor is a lower bound. The electron is taken from its band's edge, though by this method it first traps itself in this crystal, by 0.55 eV, which would lower the zero-phonon line by as much. In our tests in GaN, this method's emission peaks were 0.15 to 0.9 eV too low.", "At a charge of +2 and 0 at least one starting structure didn't settle, or rearranged the whole cell, and is left out. At a charge of 0 or above, the vacancy's holes can bond the anions around it in many ways. So further starting structures brought those anions together, or moved one towards the empty site. The most promising new structures, if any, were also relaxed in r²SCAN, and count where it finds them clearly lower. A still lower one isn't ruled out.", "These further numbers aren't settled. A state at a charge of +1 isn't counted, since this method can't put a further, loosely held hole on the same footing as the trapped first one. If it is counted, then by r²SCAN's own states, at +2, +1, 0 and −2, without the trapped one, the metastable (+2/+1) lies 0.87 eV above the valence-band top.", "By this method a hole also traps itself in the perfect crystal, by 0.39 eV, so no more than the rest of its depth binds it to the defect.", "O₂ is taken as no richer than at 1000 K and 1 bar, and all else is at 0 K. With the Fermi level less than 2.24 eV below the conduction-band bottom its energy is below zero, so it would form until it had pushed the Fermi level back."]}, "run_times": {"this_property": ["Our DFT code, r²SCAN single point (10 atoms, 4×4×4 k-mesh): 7 s on 4 vCPUs (AMD EPYC).", "Our DFT code, HSE06 single point with band energies (10 atoms, 4×4×4 k-mesh, bands at 4 k-points): 27 s on 16 vCPUs (AMD EPYC).", "Our DFT code, r²SCAN single point with band energies (10 atoms, 6×6×6 k-mesh, bands at 4 k-points): 10 s on 4 vCPUs (AMD EPYC).", "Our DFT code, r²SCAN DFPT Γ-point phonons, permittivity and Born charges with their ground state (10 atoms, 4×4×4 k-mesh, further k-points of its own for the field's response): 14 s on 16 vCPUs (AMD EPYC).", "pydefect, finite-size charge corrections, 36 runs: 1 to 4 s each on 4 vCPUs (AMD EPYC), summing to 87 s.", "Its runs, timed or not, include those on the perfect crystal, and any on an element, but not those behind its hull of competing phases."]}}